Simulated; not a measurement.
{"formula": "KNiF3", "space_group": "Pm-3m", "property": "relaxed structure and ground state", "method": {"name": "r²SCAN", "program": "dft", "in_general": "The crystal is relaxed with density functional theory in a plane-wave PAW code, using r²SCAN, a meta-GGA functional, with spin. DFT starts from a learned potential's guess (PET-MAD or PET-OMat) where that lies near the starting structure, and from the starting structure too where the guess goes far. A few collinear magnetic orders are tried wherever a moment survives, and the relaxation keeps the starting symmetry unless such an order lowers it. All this is at 0 K, for perfectly ordered crystals, without zero-point energy, spin–orbit coupling, a Hubbard U or long-range dispersion forces."}, "structure": {"cell": {"a": 4.008}, "sites": [["K", "1a", 0, 0, 0], ["Ni", "1b", 0.5, 0.5, 0.5], ["F", "3c", 0, 0.5, 0.5]], "relaxed_in": "r²SCAN", "starting_structure": "a measured one from the Crystallography Open Database", "before_relaxation": {"space_group": "Pm-3m", "cell": {"a": 4}, "sites": [["K", "1a", 0, 0, 0], ["Ni", "1b", 0.5, 0.5, 0.5], ["F", "3c", 0, 0.5, 0.5]]}}, "values": {"volume_Å3_per_atom": 12.88, "density_g_per_cm3": 3.99, "formation_energy_eV_per_atom": -2.642, "cohesive_energy_eV_per_atom": 4.27, "band_gap_eV": 3.24, "least_direct_gap_eV": 3.26, "magnetic_order": "antiferromagnetic", "net_spin_moment_μB_per_formula_unit": 0.0, "largest_atomic_spin_moment_μB": 1.68}, "measured": ["Measured at an unlisted temperature: a = 4.000 Å (Wyckoff, The Structure of Crystals, second edition, 1931; COD 5910032). Cells that old were often given in kX units, and so may be 0.2% too short. The relaxed volume is 0.6% larger."], "notes_on_the_results": {"notes": ["Relaxed KNiF₃: space group Pm-3m, 5 atoms in the primitive cell, 12.88 Å³ per atom, 3.99 g/cm³", "Neighbours: K has 12 F at 2.83 Å [KF₁₂ cuboctahedron]. Ni has 6 F at 2.00 Å [NiF₆ octahedron]. F has 2 Ni at 2.00 Å (180° apart) and 4 K at 2.83 Å. The shortest K–Ni distance is 3.47 Å.", "Formation energy: −2.642 eV per atom, from bcc K (space group Im-3m), ferromagnetic fcc Ni (space group Fm-3m) and F₂ molecules.", "Magnetism: antiferromagnetic, with no net moment. Spins are opposed in all of the Ni–Ni pairs at 4.01 Å and in none at 5.67 Å. The spins form alternating (111) layers, 2.3 Å apart. The pairs that F bridges at over 140° are Ni–F–Ni at 4.01 Å (180°), all opposed. The moments within atomic spheres, whose radii are about 0.4 of each atom's shortest bond and so grow with it, are Ni ±1.68 μB.", "This is the lowest state found from five collinear starts. On the structure relaxed from parallel spins, rougher runs with fewer k-points give the states these energies in meV per Ni, by the share of Ni–Ni pairs that are opposed: this order (all at 4.01 Å), −113; 2/3 at 4.01 Å, −78; 1/3 at 4.01 Å, −40; parallel, 0. With the full k-points, and relaxed only where that promised a gain, this state lies 113 meV per Ni below parallel spins. Relaxing this order promised next to no gain, so its structure is the one to which the parallel start relaxed. The list leaves out the state without moments, which lies at +1376.", "Band gap (r²SCAN): 3.24 eV, indirect. The least direct gap is 3.26 eV. That is in the zone of the magnetic cell, which is twice as large as the crystal's primitive cell and folds its bands."]}, "run_times": {"this_calculation": ["r²SCAN single point, 10 runs: from 3 s (5 atoms, 5×5×5 k-mesh, light settings) to 8 s (10 atoms, 54 k-points, spin-polarised, light settings) on 4 vCPUs, summing to 48 s.", "r²SCAN relaxation (5 atoms, 128 k-points, spin-polarised, 5 steps): 5 s on 4 vCPUs (AMD EPYC).", "r²SCAN single point with band energies, 2 runs (10 atoms, 7×7×7 k-mesh, spin-polarised): 6 s (bands at 6 k-points) and 14 s (bands at 33 k-points) on 4 vCPUs.", "Together these used 4.9 vCPU-minutes."]}}